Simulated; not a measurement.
{"formula": "Sc3RuIn3Ge2", "space_group": "P-62m", "property": "optical response and colour of a metal", "method": {"name": "r²SCAN", "program": "dft", "known_error": "In our tests on 21 metals, its reflectance near 633 nm missed the measured one by 4 percentage points in the median, but by 19 to 28 in copper, TiN and AuAl₂, and in an earlier test by 38 in VN."}, "notes": ["The spectrum is that of independent particles, without local fields or spin–orbit coupling. The free electrons' damping isn't calculated, but taken as 0.1 eV. The transitions between bands are smeared by 0.1 eV, and their lifetimes, which would smooth peaks and dips, are left out.", "A reflectance is a flat surface's at normal incidence, and the colour is that of its mirror reflection in daylight. They and ε are means over polarisations. The film is free-standing and has that mean ε, and the sunlight is AM1.5G. The sphere is far smaller than the wavelength, and a value for a range is a mean over photon energy. The dip is the lowest clear local minimum from 390 to 750 nm, and its place is only rough.", "The lowest plasmon is taken as the first energy at which ε₁ rises through zero with an ε₂ under 2, or under 5 if that zero is sharp. The strongest peak of energy loss can lie far higher. Over 8 eV ε₁ often grazes zero, so the plasmon can be many eV wide, and another zero could have counted. Its energy hasn't been tested against measurement."], "values": {"unscreened_plasma_energy_of_free_electrons_eV": 2.27, "least_unscreened_plasma_energy_over_polarisations_eV": 2.1, "polarisation_of_plasmon_and_onset": "along c", "lowest_plasmon_eV": 14.16, "interband_onset_eV": null, "reflectance_percent": {"450 nm": 53, "550 nm": 51, "633 nm": 47, "650 nm": 47}, "permittivity_at_633_nm": {"ε1": 14, "ε2": 19}, "dip_in_reflectance": {"wavelength_nm": 650, "reflectance_percent": 47}, "interband_ε2": {"0.5 eV": 8.4, "0.75 eV": 15, "1 eV": 26, "1.25 eV": 20, "1.5 eV": 19, "2 eV": 19, "3 eV": 24, "5 eV": 9.6}, "colour_CIELAB": {"L*": 76, "a*": 0, "b*": -3, "C*": 3}, "sunlight_absorbed_by_an_opaque_piece_percent": 50, "daylight_through_a_10_nm_film_percent": 19, "width_of_hyperbolic_range_eV": 0.0, "absorption_of_a_small_sphere_in_water_um2_per_um3": {"400 to 700 nm": 8.8, "700 to 1350 nm": 3.8}, "mean_interband_ε2_from_800_to_2500_nm": 19}, "structure": {"cell": {"a": 7.088, "c": 4.135}, "sites": [["Sc", "3f", 0.4023, 0, 0], ["Ru", "1a", 0, 0, 0], ["In", "3g", 0.751, 0, 0.5], ["Ge", "2d", "1/3", "2/3", 0.5]], "relaxed_in": "r²SCAN", "starting_structure": "a calculated one from the Alexandria database"}, "ground_state": {"method": "r²SCAN", "program": "dft", "energy_above_hull_meV_per_atom": 66, "magnetic_order": "none"}, "notes_on_the_results": {"notes": ["The free electrons' plasma energy is 2.27 eV (2.1 across c and 2.6 along c). The plasmon is given for light polarised along c, where the crystal conducts best. That polarisation's ε₁ first rises through zero at 0.50 eV, but with an ε₂ of 11 that is too damped to count as a plasmon. The lowest zero that is sharp, or has little loss, is the plasmon at 14.16 eV.", "Up to 8 eV, the mean ε₂ of the transitions between bands has local peaks of 27 at 1.0 eV and 25 at 2.8 eV. For light polarised along c, the ε₂ of the transitions between bands is already over 1 at 0.3 eV, the lowest energy that is looked at, so no onset is given. A clear window, in which it stays under 1 just above the plasmon, is looked for only where the plasmon lies under 5 eV.", "At 633 nm, depending on the polarisation, it reflects 50% across c and 41% along c, a contrast of 9 points.", "The absorption of a small sphere of it in water has no strong, clear peak between 0.5 and 5 eV, but rises to 56 μm² per μm³ by 5 eV. The sphere's plasmon needs ε₁ near −3.5 and a small ε₂.", "From 3.00 eV to 3.41 eV, ε₁ is negative for one polarisation and positive for another, and that is the widest of several such stretches. But to count as hyperbolic it has to be larger in size than ε₂ in both, and no such range is 0.05 eV wide. Within that stretch it comes nearest at 3.16 eV, where ε is −3.2 + 24i across c and 2.6 + 20i along c."]}, "run_times": {"this_property": ["r²SCAN single point with independent-particle optics (9 atoms, 396 k-points, 132 bands, k·p interpolation between the k-points): 54 s on 4 vCPUs (AMD EPYC)."]}}